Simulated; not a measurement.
{"formula": "ZrTa4Ru5", "space_group": "P4/mmm", "property": "plasma frequency and Fermi velocity", "method": {"name": "r²SCAN", "program": "The DFT code and BoltzTraP2 26.3.1", "known_error": "In our tests on 28 metals, its plasma frequencies missed the measured ones by 13% in the median and were mostly too high, most of all in the magnets Fe and FeSn, at 1.7 and 2.6 times the measured."}, "notes": ["BoltzTraP2 interpolated the bands from 867 irreducible k-points. The sums over the Fermi surface are at 300 K, without spin–orbit coupling. The plasma frequency is Drude's, unscreened. All electrons are taken to have one mean free path λ, which isn't calculated. Correlations that make electrons heavier are left out.", "These are the figures of the magnetic order that is given, and can change much with that order."], "caution": "The crystal's structure or ground state is in some doubt; see the notes after the results.", "structure": {"cell": {"a": 3.096, "c": 16.844}, "sites": [["Zr", "1a", 0, 0, 0], ["Ta", "2g", 0, 0, 0.2048], ["Ta", "2g", 0, 0, 0.4022], ["Ru", "1d", 0.5, 0.5, 0.5], ["Ru", "2h", 0.5, 0.5, 0.1173], ["Ru", "2h", 0.5, 0.5, 0.3048]], "relaxed_in": "r²SCAN", "starting_structure": "a calculated one from the Alexandria database"}, "values": {"plasma_frequency_eV": 4.31, "rms_fermi_velocity_1e5_m_per_s": 4.05, "resistivity_times_mean_free_path_1e-16_ohm_m2": 12.3, "lowest_plasma_frequency_eV": 3.23, "highest_plasma_frequency_eV": 4.76, "resistivity_times_mean_free_path_along_best_axis_1e-16_ohm_m2": 10.5, "resistivity_times_mean_free_path_along_worst_axis_1e-16_ohm_m2": 18.5, "spin_polarisation_of_current_percent": 0}, "ground_state": {"method": "r²SCAN", "program": "dft", "energy_above_hull_meV_per_atom": 63, "magnetic_order": "ferromagnetic"}, "notes_on_the_results": {"notes": ["The plasma frequency is 4.76 eV in the ab plane and 3.23 along c, with a root mean square of 4.31.", "The resistivity times λ is 10.5 × 10⁻¹⁶ Ω m² in the ab plane and 18.5 along c, with a harmonic mean of 12.3.", "The mean plasma frequency is 3.05 eV for the majority spin and 3.05 eV for the minority spin, which add in squares. In these sums the two spins have 0.46 and 0.25 states per eV and atom, with root-mean-square velocities of 3.55 and 4.84 × 10⁵ m/s. With one relaxation time, the current's spin polarisation is 0%.", "The remaining notes are on the crystal's structure and ground state.", "DFT often gives a metal weak moments that the real one lacks, so this one's may not be real."]}, "run_times": {"this_property": ["r²SCAN single point with band energies, 8 runs (10 atoms, 512 k-points, spin-polarised): from 19 s (bands at 63 k-points) to 44 s (bands at 320 k-points) on 16 vCPUs, summing to 4.2 min.", "BoltzTraP2, band interpolation and Boltzmann transport, 4 runs (10 atoms): from 7 s (24 bands, 63 irreducible k-points) to 15 s (28 bands, 867 irreducible k-points) on 4 vCPUs (Intel Xeon), summing to 38 s.", "Together these used 69 vCPU-minutes."]}}